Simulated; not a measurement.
{"formula": "Co2TiAl", "space_group": "Fm-3m", "property": "vacancy", "of": {"defect": "Ti vacancy", "ends_as": "Co on Ti's site beside a vacancy of Co", "charge": 0}, "method": {"name": "r²SCAN supercell, relaxed in a fixed cell", "program": "dft", "known_error": "In 25 pure metals the vacancy's energy was 0.3 eV from the measured one on average and up to 1.1 eV off; no alloy or metallic compound was checked, and of magnetic compounds only two oxides, whose O vacancies were 0.3 and 0.9 eV too high."}, "notes": ["It is in an antiferromagnetic supercell of 64 atoms that repeats every 10.1 Å.", "In the compound the chemical potential of Ti is at most its element's, and wherever it is lower, the vacancy costs less by as much.", "The remaining notes are on the crystal's structure and ground state.", "r²SCAN can give a metal moments that are too large, or that the real one lacks, and can choose the wrong order."], "caution": "The crystal's structure or ground state is in some doubt; see the notes after the results.", "values": {"formation_energy_with_its_atom_put_in_its_element_eV": 3.81, "the_same_with_no_atom_moved_eV": 4.38, "element_as": "ω-Ti (space group P6/mmm, lower in r²SCAN than its usual form)", "change_of_net_moment_muB": 1.1}, "structure": {"cell": {"a": 5.82}, "sites": [["Co", "8c", 0.25, 0.25, 0.25], ["Ti", "4a", 0, 0, 0], ["Al", "4b", 0.5, 0.5, 0.5]], "relaxed_in": "r²SCAN", "starting_structure": "a calculated one from the Materials Project"}, "ground_state": {"method": "r²SCAN", "program": "dft", "energy_above_hull_meV_per_atom": 0, "magnetic_order": "antiferromagnetic"}, "notes_on_the_results": {"notes": ["Relaxing moves the nearest atoms: 8 Co by up to 2.33 Å inwards; 6 Al by 0.03 Å inwards on average. One Co atom moves into the empty site and leaves its own, so the defect is an antisite beside a vacancy of Co. The distances that shorten by 0.4 Å or more, to under 3.6 Å, are 2 Co–Co from 2.94 to 2.41 Å, 1 Co–Co from 4.16 to 2.46 Å, 2 Co–Co from 4.09 to 2.61 Å, 1 Co–Co from 5.04 to 2.66 Å, 1 Al–Co from 4.75 to 2.96 Å and 2 Al–Co from 4.86 to 3.00 Å.", "A learned potential (PET-OMat) gave DFT its first guess. It also pushed the atoms around this vacancy to look for other minima, and the lowest that it reached in that way led DFT to the form that counts. Such a search can miss a still lower one. Also relaxed: the same site from its first guess, 0.48 eV higher (its largest move is Al's 0.06 Å). That comparison is only on the relaxation's coarser k-points.", "The remaining notes are on the crystal's structure and ground state.", "In its magnetic order, a distortion strains the crystal by up to 2.2%, which is averaged out in the structure that is given."]}, "run_times": {"this_property": ["The learned potential PET-OMat, relaxations of a supercell with a vacancy (63 atoms, 1 defect position): 38 s on 16 vCPUs (AMD EPYC).", "r²SCAN relaxation in a fixed cell (63 atoms, 3×3×3 k-mesh, spin-polarised, 4 steps): 5 s on one H100 GPU.", "r²SCAN relaxation in a fixed cell, 2 runs (3×3×3 k-mesh, spin-polarised): 2.0 min (64 atoms, 4 steps) and 3.8 min (63 atoms, 6 steps) on 16 vCPUs (AMD EPYC).", "r²SCAN single point, 2 runs (8 atoms, spin-polarised): 9 s (216 k-points) and 29 s (1,536 k-points) on 4 vCPUs (Intel Xeon 6975P-C).", "r²SCAN single point, 2 runs (63 atoms, spin-polarised): 98 s (3×3×3 k-mesh) and 8.5 min (192 k-points) on 16 vCPUs (AMD EPYC).", "Together these used 4.5 vCPU-hours and 5 s of an H100.", "Its runs, timed or not, include those on the perfect crystal, but not any shared ones behind its element's energy."]}}